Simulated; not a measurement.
{"formula": "LiZnAsO4", "space_group": "R3", "property": "band gap under pressure", "method": {"name": "r²SCAN, from cells of slightly less and more volume with the shape and atoms relaxed, at 0 K", "program": "dft", "known_error": "In our tests of r²SCAN on nine mostly stiff crystals without moments, the gap's dE/d ln V was on average 1.0 eV from the measured one and its dE/dP 7 meV per GPa, though a soft crystal's error per GPa can be many times that."}, "notes": ["The remaining notes are on the crystal's structure and ground state.", "The gap in r²SCAN is typically 20 to 30% too narrow, by our tests."], "structure": {"cell": {"a": 14.057, "c": 9.365}, "sites": [["Li", "9b", 0.0174, 0.2081, 0], ["Li", "9b", 0.1422, 0.6886, 0.1654], ["Zn", "9b", 0.0211, 0.2138, 0.331], ["Zn", "9b", 0.1416, 0.686, 0.4968], ["As", "9b", 0.0166, 0.2137, 0.6663], ["As", "9b", 0.1369, 0.6832, 0.8326], ["O", "9b", 0.0054, 0.3277, 0.6658], ["O", "9b", 0.01, 0.6677, 0.8353], ["O", "9b", 0.0801, 0.2072, 0.8155], ["O", "9b", 0.0837, 0.2102, 0.5178], ["O", "9b", 0.1016, 0.2125, 0.1642], ["O", "9b", 0.2052, 0.7486, 0.6825], ["O", "9b", 0.2076, 0.7506, 0.9804], ["O", "9b", 0.2169, 0.1127, 0.6644]], "relaxed_in": "r²SCAN", "starting_structure": "a calculated one from the Materials Project"}, "values": {"gap_slope_with_pressure_meV_per_GPa": 36.2, "gap_slope_with_log_volume_eV": -2.84, "least_direct_gap_slope_with_log_volume_eV": -2.84, "hydrostatic_bulk_modulus_GPa": 78.5}, "ground_state": {"method": "r²SCAN", "program": "dft", "energy_above_hull_meV_per_atom": 0, "band_gap_eV": 3.86, "magnetic_order": "none"}, "notes_on_the_results": {"notes": ["With 2% less and more volume (steps of 0.02 in ln V), and the shape and atoms relaxed, the pressure changes by +1.64 and −1.50 GPa, which is a bulk modulus of 78.5 GPa. Each 1% of volume changes a by 0.35% and c by 0.29%.", "The r²SCAN gap changes by +57 meV when squeezed and by −57 meV when stretched, so dE/d ln V is −2.84 eV and dE/dP is 36.2 meV per GPa.", "The gap stays direct, so the least direct gap has nearly the same slope."]}, "run_times": {"this_property": ["r²SCAN relaxation in a fixed cell, 5 runs (42 atoms, 80 k-points): from 36 s (2 steps) to 56 s (5 steps) on 16 vCPUs (AMD EPYC), summing to 3.7 min.", "r²SCAN single point with band energies, 3 runs (42 atoms, 3×3×3 k-mesh): from 13 s (bands at 10 k-points) to 24 s (bands at 28 k-points) on 16 vCPUs (AMD EPYC), summing to 51 s.", "Together these used 73 vCPU-minutes."]}}